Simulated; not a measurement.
{"material": "amorphous Sn₇₁Si₂₉ oxide", "family": "amorphous oxide semiconductors", "design": {"base": "Sn", "second": "Si", "second_percent": 29, "third": null, "third_percent": 0, "fourth": null, "fourth_percent": 0}, "nominal_atomic_percent": {"O": 66.67, "Si": 9.67, "Sn": 23.67}, "method": "One cell of this glass, which learned potentials quenched from the melt and DFT then relaxed. One cell's values scatter about the glass's. Springs kept the hot anions from pairing. So fast a quench leaves more disorder than a real glass has, and the composition may really crystallise or unmix. VASP then calculated the cells in r²SCAN+rVV10 at one k-point, without spin. A cell counts as relaxed if no force is over 0.15 eV/Å. A learned potential proposes how the ions follow a strain or a field, and directions in which it slides are pinned. That can leave one cell's modulus a fifth too high. The moduli are Voigt's averages, an upper bound. Neighbours are counted within 1.32 times the cation's usual distance to its three nearest anions, and their means are over the cations. The mean bond length averages each kind of bond's median. The formation energy is from the elements' crystals and molecules, whose runs had their own cutoff and k-meshes, with no correction. The electrons' responses are plain r²SCAN's. ε∞ is from our DFT code, by perturbation theory on a 3×3×3 mesh, with the cells as VASP had relaxed them. The ions' part of κ is VASP's, with Born charges from a finite field at one k-point. The spectrum is VASP's, of independent electrons on a 3×3×3 mesh, with the empty bands raised by HSE06's shift. Tauc's line is fitted where α is 30,000 to 200,000 per cm, and no gap is given where it ends well below the cells' lowest transitions. The index is at 633 nm, from our DFT code's ε∞, with that spectrum's dispersion.", "check_against_measurements": {"summary": "Against measurements on dense films and bulk glasses of oxides and oxynitrides, this method's mean error, and its root-mean-square error in a change, were: density 1% low and 5% (45 cases); Young's modulus 18% low and 21% (29 cases); index 1% high and 3% (34 cases); dielectric constant κ 3% low and 37% (76 cases); Tauc gap 13% low and 23% (31 cases, and 1 with no value). Over amorphous materials of all sorts, they were 1% high and 2% for 50 bond lengths, and 1% high and 13% for 53 coordination numbers. No formation energy or thermal conductivity was compared. Those cases had ε∞ from VASP's finite field at one k-point, so the index and κ with our DFT code's ε∞ haven't been compared with measurements.", "properties": {"density": {"bar": "met", "least_change_taken_as_resolved": "12%"}, "Young's modulus": {"bar": "missed, with an error in a change of 21% (23% among films), against a bar of 11% and 64% for predicting no change", "least_change_taken_as_resolved": "26%"}, "refractive index": {"bar": "missed, with an error in a change of 4.1% among films, against a bar of 3.5% and 19% for predicting no change", "least_change_taken_as_resolved": "7%"}, "dielectric constant κ": {"bar": "missed, with an error in a change of 37% (45% among films), against a bar of 15% and 90% for predicting no change", "least_change_taken_as_resolved": "57%"}, "mean bond length": {"bar": "missed, with an error in a change of 2.7% among films, against a bar of 2% and 22% for predicting no change", "least_change_taken_as_resolved": "4%"}, "mean coordination number": {"bar": "missed, with an error in a change of 13% (15% among films), against a bar of 10% and 69% for predicting no change", "least_change_taken_as_resolved": "17%"}}}, "atoms_in_the_cell": {"O": 68, "Si": 10, "Sn": 24}, "density_g_per_cm3": 5.052, "youngs_modulus_gpa": 92.539, "mean_coordination": 5.176, "mean_bond_length_angstrom": 1.954, "formation_energy_ev_per_atom": -2.032, "static_dielectric_constant": 10.954, "refractive_index": 1.884, "bulk_modulus_gpa": 85.312, "shear_modulus_gpa": 35.073, "electronic_dielectric_constant": 3.431, "hse06_gap_between_levels_at_gamma_ev": 3.078, "failures": [], "structure_from_the_learned_potential": {"cubic_cell_side_angstrom": 11.165, "positions_angstrom": {"O": [[5.016, 6.013, 3.176], [5.137, 10.413, 7.908], [9.761, 10.628, 1.456], [4.328, 6.041, 0.393], [3.099, 10.505, 10.392], [9.457, 5.427, 5.144], [4.802, 10.59, 4.788], [3.666, 8.709, 0.943], [6.207, 2.518, 3.124], [2.49, 9.049, 4.63], [0.668, 2.896, 3.234], [10.373, 9.925, 4.558], [4.293, 3.301, 10.796], [4.184, 0.741, 2.3], [5.213, 1.003, 9.832], [0.168, 10.918, 9.979], [4.662, 4.182, 5.649], [7.469, 1.06, 7.995], [9.94, 2.194, 9.579], [2.388, 6.855, 7.612], [6.47, 8.032, 1.621], [9.411, 7.857, 6.44], [8.363, 2.97, 4.999], [9.518, 0.766, 5.946], [8.23, 11.059, 10.547], [4.484, 2.842, 8.185], [4.655, 7.88, 6.844], [1.61, 3.447, 6.854], [8.683, 7.401, 3.158], [3.29, 1.871, 4.558], [2.086, 1.812, 9.219], [1.847, 0.02, 2.989], [2.329, 6.551, 3.459], [9.627, 1.4, 3.4], [11.019, 9.644, 7.079], [9.477, 3.987, 2.854], [10.394, 5.628, 0.105], [6.636, 3.373, 9.682], [6.791, 10.822, 1.901], [3.893, 7.982, 9.484], [8.604, 5.091, 9.225], [7.21, 5.081, 3.887], [0.662, 8.696, 9.153], [0.074, 0.651, 7.646], [7.47, 6.68, 7.385], [10.474, 2.226, 1.052], [6.37, 9.352, 10.499], [2.16, 1.598, 0.924], [9.926, 3.372, 7.348], [0.596, 7.325, 5.376], [7.355, 0.462, 4.688], [6.79, 6.583, 10.316], [1.01, 4.194, 9.791], [0.967, 0.422, 5.323], [9.123, 8.148, 0.569], [1.732, 4.6, 0.944], [9.036, 8.115, 8.995], [1.289, 9.683, 0.978], [10.798, 6.029, 7.981], [2.132, 10.237, 7.998], [4.667, 5.723, 8.392], [6.726, 8.417, 4.84], [7.378, 9.42, 7.448], [7.42, 4.123, 7.262], [3.436, 0.911, 6.75], [3.601, 3.871, 2.691], [1.601, 6.759, 10.862], [0.349, 8.178, 3.099]], "Si": [[1.621, 7.803, 4.137], [10.834, 11.004, 6.047], [8.657, 4.351, 4.2], [10.372, 2.633, 2.604], [8.668, 1.385, 4.732], [0.764, 5.404, 10.952], [0.573, 10.383, 8.493], [3.907, 7.12, 8.041], [8.286, 8.082, 7.592], [5.17, 2.642, 9.611]], "Sn": [[9.905, 7.892, 4.54], [3.526, 0.299, 8.659], [0.593, 7.602, 7.425], [2.367, 3.059, 10.772], [9.997, 0.741, 11.0], [8.315, 2.724, 8.485], [0.106, 10.145, 2.625], [5.91, 0.574, 3.342], [6.717, 7.114, 3.377], [2.813, 11.043, 5.048], [9.195, 5.275, 7.139], [6.749, 10.789, 9.113], [2.159, 8.61, 10.548], [3.042, 10.72, 1.218], [5.34, 4.093, 3.835], [0.424, 2.608, 8.192], [2.446, 2.197, 2.818], [7.835, 9.578, 0.875], [5.258, 7.743, 11.146], [8.929, 6.711, 10.442], [3.435, 2.906, 6.46], [3.272, 5.733, 1.962], [6.55, 5.327, 8.716], [5.693, 9.391, 6.201]]}}, "structure_relaxed_by_dft": {"cubic_cell_side_angstrom": 11.15, "positions_angstrom": {"O": [[5.003, 6.02, 3.167], [5.132, 10.393, 7.902], [9.749, 10.599, 1.452], [4.335, 6.016, 0.39], [3.101, 10.486, 10.382], [9.447, 5.44, 5.125], [4.791, 10.572, 4.779], [3.658, 8.679, 0.96], [6.191, 2.515, 3.129], [2.488, 9.035, 4.649], [0.686, 2.893, 3.235], [10.342, 9.91, 4.558], [4.279, 3.292, 10.787], [4.19, 0.728, 2.28], [5.21, 1.001, 9.812], [0.188, 10.919, 9.972], [4.652, 4.192, 5.627], [7.465, 1.065, 7.984], [9.919, 2.197, 9.576], [2.366, 6.854, 7.6], [6.447, 8.035, 1.617], [9.403, 7.836, 6.434], [8.355, 2.981, 4.992], [9.49, 0.767, 5.957], [8.221, 11.041, 10.529], [4.508, 2.87, 8.164], [4.639, 7.876, 6.825], [1.62, 3.449, 6.849], [8.663, 7.425, 3.144], [3.294, 1.865, 4.556], [2.094, 1.806, 9.203], [1.85, 0.009, 2.99], [2.325, 6.535, 3.451], [9.62, 1.397, 3.41], [10.984, 9.643, 7.081], [9.481, 3.98, 2.843], [10.365, 5.614, 0.112], [6.633, 3.373, 9.681], [6.835, 10.829, 1.925], [3.878, 7.967, 9.473], [8.597, 5.069, 9.203], [7.209, 5.082, 3.857], [0.651, 8.689, 9.146], [0.099, 0.664, 7.631], [7.45, 6.673, 7.371], [10.487, 2.2, 1.057], [6.35, 9.344, 10.482], [2.158, 1.578, 0.921], [9.919, 3.365, 7.318], [0.595, 7.312, 5.377], [7.325, 0.476, 4.701], [6.776, 6.564, 10.293], [0.993, 4.173, 9.771], [0.954, 0.42, 5.297], [9.102, 8.125, 0.567], [1.729, 4.587, 0.934], [9.023, 8.098, 8.988], [1.277, 9.662, 0.978], [10.785, 6.014, 7.977], [2.136, 10.205, 7.974], [4.654, 5.717, 8.37], [6.716, 8.399, 4.843], [7.379, 9.42, 7.436], [7.399, 4.112, 7.235], [3.428, 0.916, 6.753], [3.603, 3.866, 2.677], [1.593, 6.741, 10.839], [0.356, 8.164, 3.097]], "Si": [[1.626, 7.786, 4.142], [10.81, 10.996, 6.043], [8.652, 4.355, 4.179], [10.375, 2.623, 2.607], [8.648, 1.39, 4.738], [0.749, 5.387, 10.931], [0.575, 10.377, 8.484], [3.889, 7.113, 8.024], [8.273, 8.071, 7.581], [5.168, 2.642, 9.603]], "Sn": [[9.894, 7.872, 4.533], [3.524, 0.285, 8.652], [0.573, 7.6, 7.42], [2.359, 3.041, 10.761], [9.984, 0.731, 10.985], [8.306, 2.733, 8.471], [0.104, 10.131, 2.634], [5.894, 0.574, 3.343], [6.701, 7.117, 3.366], [2.804, 11.028, 5.059], [9.186, 5.266, 7.121], [6.744, 10.775, 9.097], [2.145, 8.596, 10.533], [3.032, 10.689, 1.22], [5.339, 4.102, 3.818], [0.428, 2.619, 8.185], [2.458, 2.188, 2.814], [7.82, 9.56, 0.872], [5.245, 7.728, 11.12], [8.907, 6.691, 10.422], [3.443, 2.91, 6.454], [3.265, 5.728, 1.95], [6.533, 5.312, 8.69], [5.687, 9.385, 6.196]]}}, "run_times": ["melt and quench on the learned potential PET-MAD-S 1.6 (102 atoms): 3,179 s on 16 vCPUs (AMD EPYC).", "r²SCAN response to a field in our DFT code, 4 runs (99 to 102 atoms): 28 to 30 s each on one H100."]}